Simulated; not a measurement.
{"formula": "CaCoSnO4", "space_group": "Imma", "property": "electronic permittivity and Born charges", "method": {"name": "HSE06 perturbation theory, with the ions held, on the structure from r²SCAN+U (U = 2.3 eV on Co), in its magnetic order", "program": "dft", "known_error": "In our tests of HSE06 on 15 magnetic insulators, beside four in which it gave no value or didn't finish, the electronic permittivity was typically 6% from the measured one, and no crystal's mean error was much over 10%, except in two compounds of Eu, whose values were 20 and 51% too high."}, "notes": ["The indices and the reflectance, at normal incidence, hold well below the gap and above the vibrations, and the polarisability is by Clausius and Mossotti's relation. A single permittivity is a mean over directions, and the single index and the reflectance follow from the mean electronic permittivity. The principal indices are listed lowest first, and the birefringence is their spread.", "Tensors have x along a and y in the plane of a and b, and a Born tensor is that of the atom at its site's listed position, with a row for each direction of the field. An element's sites are numbered in the structure's order.", "The structure's stability wasn't tested in HSE06.", "The values leave out spin–orbit coupling.", "The remaining notes are on the crystal's structure and ground state.", "In our tests on oxides, the gap in r²SCAN with a U missed measured ones by 0.5 eV on average, and was about as often too wide as too narrow.", "r²SCAN+U can choose the wrong magnetic order, or give one to a crystal that really has none."], "values": {"electronic_permittivity": 3.52, "refractive_index": 1.88, "principal_refractive_indices": [1.84, 1.879, 1.911], "birefringence": 0.071, "reflectance_below_the_gap": 0.093, "electronic_polarisability_Å3_per_formula_unit": 10.1, "electronic_permittivity_tensor": [[3.39, 0, 0], [0, 3.65, 0], [0, 0, 3.53]], "born_charges_e": [{"site": "Ca", "mean": 2.44, "tensor": [[2.5, 0, 0], [0, 2.35, 0], [0, 0, 2.46]]}, {"site": "Co", "mean": 2.05, "tensor": [[2.41, 0, 0.6], [0, 1.86, 0], [0.73, 0, 1.87]]}, {"site": "Sn", "mean": 3.73, "tensor": [[2.92, 0, 0], [0, 4.56, 0.6], [0, 0.45, 3.71]]}, {"site": "O1", "mean": -2.02, "tensor": [[-1.84, 0, 0], [0, -2.13, -0.01], [0, 0.03, -2.08]]}, {"site": "O2", "mean": -2.09, "tensor": [[-2.07, 0, 0.13], [0, -2.26, 0], [0.14, 0, -1.94]]}]}, "structure": {"cell": {"a": 6.32, "b": 6.333, "c": 9.224}, "sites": [["Ca", "4e", 0, 0.25, 0.6359], ["Co", "4c", 0.25, 0.25, 0.25], ["Sn", "4a", 0, 0, 0], ["O", "8h", 0, 0.0285, 0.2211], ["O", "8i", 0.2182, 0.25, 0.0076]], "relaxed_in": "r²SCAN+U (U = 2.3 eV on Co)", "starting_structure": "a calculated one from the Alexandria database"}, "ground_state": {"method": "r²SCAN+U", "program": "dft", "energy_above_hull_meV_per_atom": 57, "magnetic_order": "antiferromagnetic"}, "run_times": {"this_property": ["HSE06 single point (28 atoms, 18 k-points, spin-polarised): 6.7 min on 16 vCPUs (Intel Xeon).", "HSE06 DFPT permittivity and Born charges with their ground state (28 atoms, 18 k-points, further k-points of its own for the field's response, spin-polarised): 5.8 min on 32 vCPUs (Intel Xeon).", "Together these used 4.9 vCPU-hours."]}}